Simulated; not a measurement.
{"formula": "Sc2Mg", "space_group": "I4/mmm", "property": "a calculation that gave no result", "of": {"calculation": "magnetocrystalline anisotropy", "settings": {"functional": "r2SCAN", "self-consistent": false}}, "method": {"name": "magnetocrystalline anisotropy, for the crystal as relaxed in r²SCAN", "program": "dft"}, "notes": ["The remaining notes are on the crystal's structure and ground state.", "r²SCAN can give a metal moments that are too large, or that the real one lacks, and can choose the wrong order."], "caution": "The crystal's structure or ground state is in some doubt; see the notes after the results.", "structure": {"cell": {"a": 3.32, "c": 13.118}, "sites": [["Sc", "4e", 0, 0, 0.3335], ["Mg", "2a", 0, 0, 0]], "relaxed_in": "r²SCAN", "starting_structure": "a calculated one from the Alexandria database"}, "ground_state": {"method": "r²SCAN", "program": "dft", "energy_above_hull_meV_per_atom": 0, "magnetic_order": "ferromagnetic"}, "notes_on_the_results": {"notes": ["The anisotropy is not settled, since the spins' response to spin–orbit coupling could not be solved.", "The remaining notes are on the crystal's structure and ground state.", "The crystal's relaxation moved far from the starting structure.", "The crystal's relaxation began in space group C2/m with 6 atoms in the primitive cell, and ended within 0.03 Å of the higher symmetry of space group I4/mmm."]}, "run_times": {"this_calculation": ["r²SCAN single point with force-theorem magnetic anisotropy, stopped by an error (6 atoms, 288 k-points, spin-polarised): 26 s on 16 vCPUs (Intel Xeon)."]}}